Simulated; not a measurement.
{"formula": "Co3CrO8", "space_group": "C2/m", "property": "band gap and magnetic moments under pressure", "method": {"name": "r²SCAN+U+rVV10 (U = 2.3 eV on Co and 1 eV on Cr), from cells of slightly less and more volume with the shape and atoms relaxed, at 0 K", "program": "dft", "known_error": "In our tests of r²SCAN on nine mostly stiff crystals without moments, the gap's dE/d ln V was on average 1.0 eV from the measured one and its dE/dP 7 meV per GPa, though a soft crystal's error per GPa can be many times that, and those tests say nothing of a magnet's slopes."}, "notes": ["Its molecules, chains or layers are only weakly bound to one another, so the modulus, and any slope per GPa, is rough.", "The remaining notes are on the crystal's structure and ground state.", "In our tests on oxides, the gap in r²SCAN with a U missed measured ones by 0.5 eV on average, and was about as often too wide as too narrow.", "r²SCAN+U+rVV10 can choose the wrong magnetic order, or give one to a crystal that really has none.", "With a U, an order of the d orbitals can distort a crystal far more than it really does."], "caution": "Some of these results are doubtful; see the notes after them.", "structure": {"cell": {"a": 9.405, "b": 5.593, "c": 5.449, "beta": 122.42}, "sites": [["Co", "2a", 0, 0, 0], ["Co", "4f", 0.25, 0.25, 0.5], ["Cr", "2b", 0, 0.5, 0], ["O", "4i", 0.2352, 0, 0.2563], ["O", "4i", 0.2586, 0, 0.7323], ["O", "8j", 0.0153, 0.2477, 0.2436]], "relaxed_in": "r²SCAN+U+rVV10 (U = 2.3 eV on Co and 1 eV on Cr)", "starting_structure": "a calculated one from the Alexandria database"}, "values": {"gap_slope_with_pressure_meV_per_GPa": -7.7, "gap_slope_with_log_volume_eV": 0.37, "least_direct_gap_slope_with_log_volume_eV": 0.09, "log_moment_slope_with_log_volume": 0.17, "hydrostatic_bulk_modulus_GPa": 47.8}, "ground_state": {"method": "r²SCAN+U+rVV10", "program": "dft", "energy_above_hull_meV_per_atom": 237, "band_gap_eV": 0.59, "magnetic_order": "ferrimagnetic", "kind_of_order_is_decided_in_this_method": false}, "notes_on_the_results": {"notes": ["With 2% less and more volume (steps of 0.02 in ln V), and the shape and atoms relaxed, in the same magnetic order, the pressure changes by +1.08 and −0.83 GPa, which is a bulk modulus of 47.8 GPa. Each 1% of volume changes a by 0.77%, b by 0.07% and c by 0.58%, and the angles too.", "The r²SCAN+U+rVV10 gap changes by −8 meV when squeezed and by +7 meV when stretched, so dE/d ln V is 0.37 eV and dE/dP is −7.7 meV per GPa.", "The least direct gap changes by −2 meV when squeezed and by +1 meV when stretched, so its dE/d ln V is 0.09 eV and its dE/dP is −1.9 meV per GPa.", "The integral of the spin density's size, which is 0.52 μB per atom, changes by −0.34% when squeezed and by +0.33% when stretched, so d ln m/d ln V is 0.17. The net moment doesn't change.", "A slope of under 1 eV in the volume is within the method's error, so even its sign is unsure.", "The remaining notes are on the crystal's structure and ground state.", "The crystal's relaxation began in space group R-3m with 12 atoms in the primitive cell, and didn't keep that symmetry.", "Another structure of this formula, one from the Materials Project in space group P6_3mc, lies 46 meV per atom below the crystal.", "The magnetic order is undecided, since the lowest states are too close to rank with confidence.", "The gap depends on the order: in r²SCAN+U+rVV10 and on the same k-points, another state, with opposed spins and no net moment, has a gap that is 0.06 eV wider."]}, "run_times": {"this_property": ["r²SCAN+U+rVV10 relaxation in a fixed cell, 7 runs (12 atoms, 336 k-points, spin-polarised): from 18 s (1 step) to 79 s (4 steps) on 16 vCPUs, summing to 4.8 min.", "r²SCAN+U+rVV10 single point with band energies, 3 runs (12 atoms, 336 k-points, spin-polarised): from 12 s (bands at 82 k-points) to 28 s (bands at 78 k-points) on 16 vCPUs, summing to 53 s.", "Together these used 90 vCPU-minutes."]}}